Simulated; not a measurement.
{"formula": "NbNiSe3", "space_group": "P2_1/m", "property": "optical response and colour of a metal", "method": {"name": "r²SCAN+rVV10", "program": "dft", "known_error": "In our tests on 21 metals, its reflectance near 633 nm missed the measured one by 4 percentage points in the median, but by 19 to 28 in copper, TiN and AuAl₂, and in an earlier test by 38 in VN."}, "notes": ["The spectrum is that of independent particles, without local fields or spin–orbit coupling. The free electrons' damping isn't calculated, but taken as 0.1 eV. The transitions between bands are smeared by 0.1 eV, and their lifetimes, which would smooth peaks and dips, are left out.", "A reflectance is a flat surface's at normal incidence, and the colour is that of its mirror reflection in daylight. They and ε are means over polarisations. The film is free-standing and has that mean ε, and the sunlight is AM1.5G. The sphere is far smaller than the wavelength, and a value for a range is a mean over photon energy.", "Local fields would change ε most for light polarised perpendicular to its layers.", "The lowest plasmon is taken as the first energy at which ε₁ rises through zero with an ε₂ under 2, or under 5 if that zero is sharp. The strongest peak of energy loss can lie far higher. Over 8 eV ε₁ often grazes zero, so the plasmon can be many eV wide, and another zero could have counted. Its energy hasn't been tested against measurement."], "structure": {"cell": {"a": 6.043, "b": 3.476, "c": 10.323, "beta": 98.47}, "sites": [["Ni", "2e", 0.178, 0.25, 0.2603], ["Nb", "2e", 0.5066, 0.25, 0.8096], ["Se", "2e", 0.2608, 0.25, 0.0439], ["Se", "2e", 0.682, 0.25, 0.6083], ["Se", "2e", 0.7981, 0.25, 0.2708]], "relaxed_in": "r²SCAN+rVV10", "starting_structure": "a calculated one from the Alexandria database"}, "values": {"unscreened_plasma_energy_of_free_electrons_eV": 2.26, "least_unscreened_plasma_energy_over_polarisations_eV": 1.35, "polarisation_of_plasmon_and_onset": "in the direction in which the crystal conducts best", "lowest_plasmon_eV": 19.89, "interband_onset_eV": null, "reflectance_percent": {"450 nm": 37, "550 nm": 38, "633 nm": 42, "650 nm": 42}, "permittivity_at_633_nm": {"ε1": 4.1, "ε2": 13}, "interband_ε2": {"0.5 eV": 45, "0.75 eV": 21, "1 eV": 12, "1.25 eV": 12, "1.5 eV": 12, "2 eV": 13, "3 eV": 9.0, "5 eV": 6.1}, "colour_CIELAB": {"L*": 69, "a*": 5, "b*": 3, "C*": 6}, "sunlight_absorbed_by_an_opaque_piece_percent": 57, "daylight_through_a_10_nm_film_percent": 39, "width_of_hyperbolic_range_eV": 0.0, "absorption_of_a_small_sphere_in_water_um2_per_um3": {"400 to 700 nm": 16, "700 to 1350 nm": 6.9}, "mean_interband_ε2_from_800_to_2500_nm": 18}, "ground_state": {"method": "r²SCAN+rVV10", "program": "dft", "energy_above_hull_meV_per_atom": 113, "magnetic_order": "none"}, "notes_on_the_results": {"notes": ["The free electrons' plasma energy is 2.26 eV (3.0 along b, 2.1 at 5° from a and 1.4 nearly perpendicular to the ab plane). The plasmon is given for light polarised in the direction in which the crystal conducts best. That polarisation's ε₁ first rises through zero at 1.36 eV, but with an ε₂ of 15 that is too damped to count as a plasmon. The lowest zero that is sharp, or has little loss, is the plasmon at 19.89 eV.", "Up to 8 eV, the mean ε₂ of the transitions between bands has a local peak of 14 at 1.8 eV. For light polarised in the direction in which the crystal conducts best, the ε₂ of the transitions between bands is already over 1 at 0.3 eV, the lowest energy that is looked at, so no onset is given. A clear window, in which it stays under 1 just above the plasmon, is looked for only where the plasmon lies under 5 eV.", "At 633 nm, by axis, ε is 2.6 + 15i along b, 3.2 + 15i at 30° from a and 6.4 + 9.5i at 39° from c. Depending on the polarisation, the reflectance runs from 35 to 46%, a contrast of 11 points.", "The absorption of a small sphere of it in water has no strong, clear peak between 0.5 and 5 eV, but rises to 67 μm² per μm³ by 5 eV. The sphere's plasmon needs ε₁ near −3.5 and a small ε₂.", "From 6.43 eV to 7.95 eV, ε₁ is negative for one polarisation and positive for another, and that is the widest of several such stretches. But to count as hyperbolic it has to be larger in size than ε₂ in both, and no such range is 0.05 eV wide. Within that stretch it comes nearest at 7.72 eV, where ε is −0.74 + 2.8i along b and 1.1 + 4.6i at 30° from a."]}, "run_times": {"this_property": ["r²SCAN+rVV10 single point with independent-particle optics (10 atoms, 280 k-points, 162 bands, k·p interpolation between the k-points): 83 s on 16 vCPUs (Intel Xeon)."]}}